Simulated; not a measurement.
{"formula": "Ba6Ge2NH", "space_group": "P2_1/c", "property": "spin–orbit splittings at the band edges", "method": {"name": "r²SCAN with spin–orbit coupling", "program": "dft", "known_error": "In our tests on 11 semiconductors with no atom heavier than tellurium, r²SCAN's split-off energies were typically 5% under the measured ones (in Carrier and Wei, arXiv:cond-mat/0403409), while its gaps are usually too narrow, and its spin splittings have had only one test against measurement (Sakano et al., arXiv:1205.3005)."}, "notes": ["The bands, and so the gap, were made self-consistent with spin–orbit coupling, with no atom moved.", "The crystal has an inversion, which with time reversal keeps every level twofold, so no band's spins are split.", "Coordinates of k are in the reciprocal axes of the conventional cell."], "caution": "The crystal's structure or ground state is in some doubt; see the notes after the results.", "structure": {"cell": {"a": 7.594, "b": 7.769, "c": 13.252, "beta": 124.88}, "sites": [["Ba", "4e", 0.1563, 0.0196, 0.2405], ["Ba", "4e", 0.2394, 0.715, 0.0428], ["Ba", "4e", 0.3291, 0.1982, 0.0456], ["Ge", "4e", 0.2641, 0.0469, 0.7492], ["N", "2a", 0, 0, 0], ["H", "2d", 0.5, 0, 0.5]], "relaxed_in": "r²SCAN+rVV10", "starting_structure": "a calculated one from the Alexandria database"}, "values": {"r²SCAN_gap_without_the_coupling_eV": 0.71, "r²SCAN_gap_with_the_coupling_eV": 0.71, "valence_top_at": "near k = (0.06, 0.15, −0.21)", "conduction_bottom_at": "Γ", "valence_spin_splitting_meV": 0, "valence_spin_splitting_coefficient_α_eV_Å": 0, "conduction_spin_splitting_meV": 0, "conduction_spin_splitting_coefficient_α_eV_Å": 0}, "ground_state": {"method": "r²SCAN+rVV10", "program": "dft", "energy_above_hull_meV_per_atom": 0, "magnetic_order": "none"}, "notes_on_the_results": {"notes": ["Without the coupling, neither edge is a threefold level that lies clear of the other bands, so no split-off energy is given.", "The remaining notes are on the crystal's structure and ground state.", "At its size, the gap in r²SCAN+rVV10 is typically 20 to 40% too narrow, by our tests, and can be under half the real one."]}, "run_times": {"this_property": ["r²SCAN single point (20 atoms, 18 k-points): 33 s on 4 vCPUs (Intel Xeon).", "r²SCAN single point (20 atoms, 72 k-points): 21 s on 16 vCPUs (Intel Xeon).", "r²SCAN single point with band energies, 2 runs (20 atoms, 36 k-points): 20 s (bands at 20 k-points) and 46 s (bands at 97 k-points) on 16 vCPUs (Intel Xeon).", "r²SCAN+SOC single point with band energies (20 atoms, 24 k-points, with a search for the band edges over many further k-points): 83 s on 16 vCPUs (Intel Xeon).", "Together these used 48 vCPU-minutes."]}}